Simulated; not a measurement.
{"series": "Exchange of hydroxide, oxide or water for Cl⁻, and a proton, to give Sb(III) with 3 × chloride, at a net charge of q", "what_changes": "the net charge q, by protons", "about": "These values are gathered from the members' own records, and the series may have further members that aren't given here. A pair of members is compared in the methods that have both. The methods disagree on it if two put it in opposite orders, each by more than any stated margin, and it's otherwise too close to tell if one is within that margin. Signs are counted likewise. A percentage is null where the mean size is within the margin. Agreement between methods doesn't show that they're right.", "quantities": [{"quantity": "log₁₀ K of exchange, with 12 outer waters", "methods_and_checks": ["Single points in def2-TZVPD and SMD water, with any CCSD(T) in a local approximation (DLPNO) and near its basis limit, on B3LYP-D4's structures and vibrations of the lowest forms that a learned potential proposed, at 25 °C. Any CCSD(T) has ωB97M-V's outer waters. All methods share their arrangements, which scatter by about 6 kJ/mol a solute, so small differences between members may be chance. We found too few measured constants of this sort to check it. As a rough guide, this is the check of our binding constants. Against 553 binding constants that were measured, or follow from measured constants, ωB97M-V's values with 12 outer waters were 2.5 powers of ten off on average (50% of their mean size), with a mean error of +1.8."], "members": [{"member": "q = 0", "note": "[SbCl₂(OH)(H₂O)] + Cl⁻ + H⁺ ⇌ [SbCl₃(H₂O)] + H₂O.", "ωB97M-V": -2.4, "PBE0-D3(BJ)": -3.3, "r²SCAN-D4": -4.4, "CCSD(T)": -0.6}, {"member": "q = −1", "note": "[SbCl₂(OH)₂]⁻ + Cl⁻ + H⁺ ⇌ [SbCl₃(OH)]⁻ + H₂O.", "ωB97M-V": 0.9, "PBE0-D3(BJ)": 1.6, "r²SCAN-D4": -0.1, "CCSD(T)": 2.5}], "agreement": {"margin": 0.5, "all methods": {"on_each_member's_sign": {"agree": 1, "disagree": 0, "too_close_to_tell": 1}, "on_each_pair's_order": {"agree": 1, "disagree": 0}}, "PBE0-D3(BJ) against ωB97M-V": {"on_each_member's_sign": {"agree": 2, "disagree": 0}, "on_each_pair's_order": {"agree": 1, "disagree": 0}, "mean_difference": -0.1, "mean_absolute_difference_as_percent_of_the_mean_size": 48.5, "mean_absolute_difference_in_changes_between_members_as_percent_of_their_mean_size": 48.5}, "r²SCAN-D4 against ωB97M-V": {"on_each_member's_sign": {"agree": 1, "disagree": 0, "too_close_to_tell": 1}, "on_each_pair's_order": {"agree": 1, "disagree": 0}, "mean_difference": -1.5, "mean_absolute_difference_as_percent_of_the_mean_size": 90.9, "mean_absolute_difference_in_changes_between_members_as_percent_of_their_mean_size": 30.3}, "CCSD(T) against ωB97M-V": {"on_each_member's_sign": {"agree": 2, "disagree": 0}, "on_each_pair's_order": {"agree": 1, "disagree": 0}, "mean_difference": 1.7, "mean_absolute_difference_as_percent_of_the_mean_size": 103.0, "mean_absolute_difference_in_changes_between_members_as_percent_of_their_mean_size": 6.1}}}, {"quantity": "log₁₀ K of exchange, with no outer waters", "methods_and_checks": ["Single points in def2-TZVPD and SMD water, with any CCSD(T) in a local approximation (DLPNO) and near its basis limit, on B3LYP-D4's structures and vibrations of the lowest forms that a learned potential proposed, at 25 °C. Each species' form was chosen by ωB97M-V, allowing for outer waters, and so needn't be its lowest without them, or in another method. We found too few measured constants of this sort to check it. As a rough guide, this is the check of our binding constants. Against 553 binding constants that were measured, or follow from measured constants, ωB97M-V's values with no outer waters were 9.3 powers of ten off on average (185% of their mean size), with a mean error of +9.3."], "members": [{"member": "q = 0", "note": "[SbCl₂(OH)(H₂O)] + Cl⁻ + H⁺ ⇌ [SbCl₃(H₂O)] + H₂O.", "ωB97M-V": 4.2, "PBE0-D3(BJ)": 8.2, "r²SCAN-D4": 6.3, "LC-ωPBE-D3(BJ)": 7.4, "CCSD(T)": 7.7}, {"member": "q = −1", "note": "[SbCl₂(OH)₂]⁻ + Cl⁻ + H⁺ ⇌ [SbCl₃(OH)]⁻ + H₂O.", "ωB97M-V": 6.2, "PBE0-D3(BJ)": 10.2, "r²SCAN-D4": 8.6, "LC-ωPBE-D3(BJ)": 9.1, "CCSD(T)": 9.4}], "agreement": {"margin": 0.5, "all methods": {"on_each_member's_sign": {"agree": 2, "disagree": 0}, "on_each_pair's_order": {"agree": 1, "disagree": 0}}, "PBE0-D3(BJ) against ωB97M-V": {"on_each_member's_sign": {"agree": 2, "disagree": 0}, "on_each_pair's_order": {"agree": 1, "disagree": 0}, "mean_difference": 4.0, "mean_absolute_difference_as_percent_of_the_mean_size": 76.9, "mean_absolute_difference_in_changes_between_members_as_percent_of_their_mean_size": 0.0}, "r²SCAN-D4 against ωB97M-V": {"on_each_member's_sign": {"agree": 2, "disagree": 0}, "on_each_pair's_order": {"agree": 1, "disagree": 0}, "mean_difference": 2.25, "mean_absolute_difference_as_percent_of_the_mean_size": 43.3, "mean_absolute_difference_in_changes_between_members_as_percent_of_their_mean_size": 15.0}, "LC-ωPBE-D3(BJ) against ωB97M-V": {"on_each_member's_sign": {"agree": 2, "disagree": 0}, "on_each_pair's_order": {"agree": 1, "disagree": 0}, "mean_difference": 3.05, "mean_absolute_difference_as_percent_of_the_mean_size": 58.7, "mean_absolute_difference_in_changes_between_members_as_percent_of_their_mean_size": 15.0}, "CCSD(T) against ωB97M-V": {"on_each_member's_sign": {"agree": 2, "disagree": 0}, "on_each_pair's_order": {"agree": 1, "disagree": 0}, "mean_difference": 3.35, "mean_absolute_difference_as_percent_of_the_mean_size": 64.4, "mean_absolute_difference_in_changes_between_members_as_percent_of_their_mean_size": 15.0}}}, {"quantity": "the product's shortest bond from the centre to that ligand, in Å", "methods_and_checks": ["B3LYP-D4 in C-PCM water, with no outer waters. Each species' form was chosen by ωB97M-V, allowing for outer waters, and so needn't be its lowest without them, or in another method."], "members": [{"member": "q = 0", "note": "In [SbCl₃(H₂O)].", "B3LYP-D4": 2.424}, {"member": "q = −1", "note": "In [SbCl₃(OH)]⁻.", "B3LYP-D4": 2.466}]}]}